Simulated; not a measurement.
{"formula": "V6PdAs", "space_group": "Pm-3", "property": "magnetic ground state among collinear orders", "method": {"name": "r²SCAN", "program": "dft", "known_error": "On metals of V to Ni other than oxides and halides in our tests, it told rightly whether a magnet has a net moment or is an antiferromagnet in 82 of 96, made strong magnets' net moments 14% too large on average, and gave moments to 13 of 22 that have no magnetic order. Its competing phases and elements may have used any of our builds. Put on one zero, their energies agreed within 0.13 meV per atom in nine of ten, but about one magnetic run in fifty ended in another state."}, "notes": ["The moments are spins alone, and a site's is that within a sphere whose radius is about 0.4 of its atom's shortest bond.", "The polarisation is averaged over about 0.1 eV.", "Moments that are too large can reverse the polarisation's sign, as they do in iron.", "In our tests r²SCAN made most magnetic metals' net moments too large, a few by over half. A weak moment can be several times too large, and even a large one may not be real."], "caution": "Some of these results are doubtful; see the notes after them.", "values": {"magnetic_order": "ferromagnetic", "kind_of_order_is_decided_in_this_method": true, "net_moment_μB_per_formula_unit": 2.9, "magnetisation_T": 0.31, "site_moments_μB": {"V": 0.35, "Pd": 0.17}, "spin_polarisation_at_fermi_level_percent": 2, "list_of_orders": [{"order": "parallel spins", "energy_meV_per_magnetic_atom": 0}, {"order": "spins opposed in all of the V–V pairs at 2.36 Å and all at 2.40 Å (0.7 μB on V and no moment on Pd)", "energy_meV_per_magnetic_atom": 8.3}, {"order": "spins opposed in all of the V–V pairs at 2.36 Å and none at 2.40 Å (0.5 μB on V and no moment on Pd)", "energy_meV_per_magnetic_atom": 8.5}, {"order": "spins opposed in none of the V–V pairs at 2.36 Å and all at 2.40 Å (0.2 μB on V and no moment on Pd)", "energy_meV_per_magnetic_atom": 13.9}]}, "structure": {"cell": {"a": 4.757}, "sites": [["V", "6f", 0.2523, 0, 0.5], ["Pd", "1a", 0, 0, 0], ["As", "1b", 0.5, 0.5, 0.5]], "relaxed_in": "r²SCAN", "starting_structure": "a calculated one, made by putting other elements into a structure from the Materials Project or the Crystallography Open Database and relaxing it with the learned potential PET-OMat"}, "ground_state": {"method": "r²SCAN", "program": "dft", "energy_above_hull_meV_per_atom": 54}, "notes_on_the_results": {"notes": ["By their coarse meshes of k-points, the list's energies can be several meV off.", "DFT often gives a metal weak moments that the real one lacks, so this one's may not be real.", "This is the lowest state found from seven collinear starts. The list's distances and energies, per V, are from rougher runs with fewer k-points, on the structure relaxed from parallel spins. The list leaves out the state without moments, which lies at +14.5."]}}